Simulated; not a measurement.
{"formula": "TaO(PO4)", "space_group": "P4/n", "property": "quasiparticle band gap", "method": {"name": "G₀W₀ from r²SCAN, without phonons or spin–orbit coupling, but for the values that name the coupling", "program": "dft", "known_error": "In our tests on 47 oxides of early transition metals, G₀W₀ from r²SCAN was nearly always too wide: by 0.3 eV on average against ten band gaps, and by 1.2 against 37 edges of absorption. With Ti, V or Cr that is probably partly because our basis is incomplete."}, "notes": ["For the gap with spin–orbit coupling, each band edge is moved as the coupling moves it in r²SCAN.", "Excitons absorb light below this gap: by some tens of meV in a covalent semiconductor, by up to several tenths of an eV in an oxide, and by 1 to 4 eV where molecular ions or separate groups, such as NO₂⁻ or VO₄³⁻, hold them.", "The DFT code gives the quasiparticle levels, and our own scripts extrapolate them in plane waves and k-points and interpolate them onto a denser mesh of k-points.", "Coordinates of k are in the reciprocal axes of the conventional cell."], "caution": "The crystal's structure or ground state is in some doubt; see the notes after the results.", "values": {"band_gap_eV": 6.43, "gap_type": "indirect", "valence_top_at": "R", "conduction_bottom_at": "near k = (0.47, 0.4, 0)", "least_direct_gap_eV": 6.85, "least_direct_gap_at": "near k = (0.29, 0.02, 0.5)", "numerical_error_eV": 0.09, "quasiparticle_weight_at_valence_top": 0.78, "quasiparticle_weight_at_conduction_bottom": 0.81, "gap_between_the_same_states_in_r²SCAN_eV": 4.43, "gap_between_the_same_states_with_bare_exchange_eV": 15.0, "band_gap_with_spin_orbit_eV": 6.33, "conduction_bottom_with_spin_orbit_at": "M", "least_direct_gap_with_spin_orbit_eV": 6.83}, "structure": {"origin_choice": 2, "cell": {"a": 6.447, "c": 3.998}, "sites": [["Ta", "2c", 0.25, 0.25, 0.2677], ["P", "2a", 0.25, 0.75, 0], ["O", "2c", 0.25, 0.25, 0.7206], ["O", "8g", 0.0557, 0.738, 0.7821]], "relaxed_in": "r²SCAN", "starting_structure": "a calculated one from the Materials Project"}, "ground_state": {"method": "r²SCAN", "program": "dft", "energy_above_hull_meV_per_atom": 20, "band_gap_eV": 4.42, "band_gap_with_spin_orbit_eV": 4.33, "magnetic_order": "none"}, "notes_on_the_results": {"notes": ["On 32 k-points, with the screening and the empty bands cut off at 100 eV, G₀W₀'s gap is an unconverged 6.07 eV. Extrapolating the mesh, from 16 and 32 points, changes that by 0.00 eV. Extrapolating the basis, by runs with harder PAW files and cutoffs of up to 260 eV on a coarser mesh, and by a remainder that is fitted to higher cutoffs in small cells, changes it by +0.36 eV. An edge lies between the mesh's points, where the correction is interpolated. The numerical error is about ±0.09 eV, mostly from the basis.", "The remaining notes are on the crystal's structure and ground state.", "The crystal lies 20 meV per atom above another structure of this formula, one from the Materials Project in space group Pnma."]}, "run_times": {"this_property": ["G₀W₀@r²SCAN quasiparticle energies with their ground state, 6 runs (14 atoms): from 6 s (2 k-points, 425 bands, 100 eV screening cutoff) to 46 s (2 k-points, 1,644 bands, 260 eV screening cutoff) on 4 vCPUs (AMD EPYC), summing to 2.2 min.", "r²SCAN single point with band energies, 2 runs (14 atoms, 54 k-points): 5 s (bands at 5 k-points) and 5 s (bands at 3 k-points) on 4 vCPUs (AMD EPYC).", "r²SCAN+SOC single point with band energies (14 atoms, 54 k-points, with a search for the band edges over many further k-points): 9 s on 16 vCPUs (AMD EPYC).", "Together these used 12 vCPU-minutes."]}}